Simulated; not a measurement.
{"step": "Ni(CH3CH(CH2)NCHCHNCH(CH3)CH3)(iPr-dad)* → Ni(iPr-dad)* + CH3CH(CH2)NCHCHNCH(CH3)CH3*", "abbreviations": {"iPr-dad": "1,4-diisopropyl-1,4-diazabutadiene, C8H16N2"}, "face": "δ-Ni₂Si(100)", "about": "Part of a network of reactions for the thermal atomic layer deposition of Ni2Si on itself. The slab was cut from the crystal at rev-vdW-DF2's lattice (a = 5.016, b = 3.715, c = 7.040 Å), and is 6.9 Å thick, with its lowest 44% of atoms held and Ni outermost. In rev-vdW-DF2 it had the lowest surface energy, by only 1 to 3%, of 57 endings of 9 low-index faces that aren't polar, each in its smallest cell, at chemical potentials midway between those of the film's equilibria with its two neighbouring solids. In rev-vdW-DF2's tests of this slab with Cl, CO and an adatom, a finer k-mesh than the energies' moved an energy of adsorption by up to 0.007 eV (0.5%), a wider cell (where the site was the same) by 0.009 eV (0.7%), and more held layers by 0.07 eV (5.0%), where the percentages are of those energies' mean size. The film is taken to be this form of the crystal, though it may grow in another, or be amorphous.", "method": "Plane-wave PAW DFT in our DFT code. rev-vdW-DF2 made the structures and vibrations, from starts that learned potentials proposed, and r²SCAN+rVV10, optB88-vdW and RPBE are single points on those structures. optB88-vdW is close kin to rev-vdW-DF2, so their agreement shows little, and RPBE has no dispersion, so it binds large fragments too weakly. A star marks what is adsorbed. Each fragment is alone in its cell on a clean face, where a film that grows is crowded and rough. Energies are electronic, with no zero-point energy unless they say so. The slab is Ni72Si36, with its lowest 48 atoms held, in a cell of 1.57 nm² by 25 Å, with a dipole correction. Its k-mesh is 2×2 shifted for structures and 2×2 shifted for energies, which are extrapolated from a Gaussian smearing of 0.2 eV. Each energy had a search for lower electronic states. rev-vdW-DF2's also tested for a magnet, and the other methods have spin only where it found one. Wavenumbers are with the slab held still, so by the reduced mass the stretch of a bond to one of its atoms is too low, by up to about half where that atom is much the lighter. Reactants and products are each at their lowest found, and apart, from runs that aren't among those timed here. Atoms count as bonded within 1.22 times the sum of their covalent radii plus 0.1 Å, and hollows of different stacking aren't told apart.", "search": "The learned potential PET-MAD began 32 scans, and refined the lowest, which it also tried at 24 other places. Another learned potential climbed from 32 copies of the lowest tops. DFT tried 1 of the lowest paths, and a lower one may exist. Moves between sites and conformers are taken to be faster than the step. One calculator jumped between all these structures, which is the likely cause of any warning on its trajectory's energy.", "known_errors": ["Against 15 barriers of small molecules on Ru, Rh, Ir and NiAl, derived from measurements (three are those of functionals that match molecular beams, one of them RPBE), the mean absolute error was 0.41 eV (46% of the mean size) in rev-vdW-DF2, 0.50 (55%) in r²SCAN+rVV10, 0.35 (39%) in optB88-vdW and 0.16 (18%) in RPBE. On average rev-vdW-DF2 put the 7 from the gas 0.56 eV (77%) too low, the 5 splittings on the surface 0.29 eV (31%) too low and the 3 recombinations 0.28 eV (22%) too high. In rev-vdW-DF2, 29 differences between them of over 0.2 eV (0.87 on average) were 58% off, and 86% had the right sign. So rev-vdW-DF2 missed our pass mark (0.2 eV and 25%, with differences under 50% off and 85% right in sign). RPBE met it. Trends between faces are barely tested. No measured case had a halogen, a precursor or a large ligand, or was on Mo or a silicide.", "In all 26 whole reactions that were checked against tabulated enthalpies (of metal halides, carbonyls and RuO₄), all four methods put the way from the gaseous precursor to the film too far uphill, by a mean 1.6 to 1.9 eV a molecule (47% to 57% of the mean size). Their spread doesn't show this error, and how it's shared among the steps is unknown.", "A random 162 steps were searched again on PET-MAD alone, about three times as hard and from another seed. In rev-vdW-DF2 its top was over 0.1 eV lower (about 14% of a typical barrier) in 24, and that much higher in 11. Only 10 of the lower ones were converged saddles that lead to the products, and those were at most 0.5 eV lower.", "As a test of the program alone, VASP made r²SCAN+rVV10 single points on the same structures for 1099 steps of smaller fragments without spin. Its barriers differed from our DFT code's by a mean 0.004 eV (0.6% of their mean size), and by at most 0.03."], "outcome": "The top is a saddle that was converged on DFT's forces, with a negative curvature along its mode. DFT relaxations from its two sides gave the structures before and after it. Those could stop at 0.05 eV/Å, so either may be a shelf and no true minimum.", "top_above_the_reactants_eV": {"rev-vdW-DF2": 0.34, "r²SCAN+rVV10": 0.44, "optB88-vdW": 0.32, "RPBE": 0.1, "range": "0.34 eV, 113% of their mean size (0.12 eV without RPBE)"}, "reaction_energy_eV": {"rev-vdW-DF2": -0.7, "r²SCAN+rVV10": -0.8, "optB88-vdW": -0.5, "RPBE": -0.93, "range": "0.43 eV, 59% of their mean size (0.30 eV without RPBE)", "signs": "agree"}, "rates": {"about": "By transition-state theory, at kT/h over the highest in free energy of the top and the two sides, with no tunnelling, diffusion or count of equivalent paths. Where two fragments meet, a constant is per site, and is to be multiplied by both coverages. The adsorbate's atoms vibrate harmonically on a rigid slab, with imaginary modes and those under 50 cm⁻¹ raised to that, which understates the entropy of what is loosely bound.", "°C": [200, 300, 400], "forward": {"rev-vdW-DF2_zero_point_change_to_the_top_eV": -0.02, "rev-vdW-DF2_prefactor_over_the_top_at_300_°C_per_s": "3.6e+13", "log10_rate_constant_per_s": {"rev-vdW-DF2": [10.0, 10.7, 11.2], "r²SCAN+rVV10": [9.0, 9.8, 10.4], "optB88-vdW": [10.3, 10.9, 11.4], "RPBE": [12.6, 12.8, 13.0], "range": [3.6, 3.0, 2.6], "range_without_RPBE": [1.3, 1.1, 1.0]}}, "backward": {"rev-vdW-DF2_zero_point_change_to_the_top_eV": 0.04, "rev-vdW-DF2_prefactor_over_the_top_at_300_°C_per_s": "7.1e+12", "log10_rate_constant_per_s": {"rev-vdW-DF2": [1.3, 3.3, 4.8], "r²SCAN+rVV10": [-0.8, 1.6, 3.3], "optB88-vdW": [3.7, 5.3, 6.5], "RPBE": [1.5, 3.5, 4.9], "range": [4.5, 3.7, 3.2], "range_without_RPBE": [4.5, 3.7, 3.2]}}}, "in_rev-vdW-DF2": {"apart": {"Ni(CH3CH(CH2)NCHCHNCH(CH3)CH3)(iPr-dad)*": "Ni to 2 Ni and 1 Si; C to 1 Ni; N to 1 Ni (×3); C to 1 Si", "Ni(iPr-dad)*": "Ni to 2 Ni and 2 Si; N to 1 Ni (×2); C to 1 Ni (×2)", "CH3CH(CH2)NCHCHNCH(CH3)CH3*": "C to 1 Si; N to 1 Ni (×2); C to 1 Ni"}, "along_the_path": {"before": {"eV_against_the_top_on_the_structures_mesh": -0.1, "parting_Ni1–N16_Å": 2.14, "bonded": "Ni to 3 Ni and 2 Si; C to 1 Ni (×3); N to 1 Ni (×3)"}, "top": {"eV_against_the_top_on_the_structures_mesh": 0.0, "parting_Ni1–N16_Å": 3.01, "bonded": "Ni to 4 Ni and 2 Si; C to 1 Ni (×2); N to 1 Ni (×3)"}, "after": {"eV_against_the_top_on_the_structures_mesh": -0.09, "parting_Ni1–N16_Å": 3.44, "bonded": "Ni to 4 Ni and 2 Si; C to 1 Ni (×2); N to 1 Ni (×3)"}}, "at_the_top": {"bonds_to_the_slab_Å": {"Ni1–Si(s)": [2.22, 2.44], "Ni1–Ni(s)": [2.54, 2.66, 2.67, 2.7], "C2–Ni(s)": [1.98], "N11–Ni(s)": [1.97], "C12–Ni(s)": [2.09], "N16–Ni(s)": [1.99], "N42–Ni(s)": [1.89]}, "own_bonds_Å": {"C2–C5": 1.54, "C5–C7": 1.54, "C5–N11": 1.48, "N11–C12": 1.33, "C12–C14": 1.45, "C14–N16": 1.33, "N16–C17": 1.48, "C17–C19": 1.52, "C17–C23": 1.53, "C27–C31": 1.53, "C31–C33": 1.53, "Ni1–N37": 1.93, "C31–N37": 1.5, "N37–C38": 1.31, "C38–C40": 1.42, "C40–N42": 1.31, "N42–C43": 1.5, "C43–C45": 1.53, "C43–C49": 1.53}, "bader_charge_e": -0.76, "bader_charges_e": {"Ni1": 0.13, "C2": -0.19, "C5": 0.34, "C7": 0.02, "N11": -1.02, "C12": 0.41, "C14": 0.47, "N16": -1.08, "C17": 0.34, "C19": 0.0, "C23": 0.02, "C27": 0.01, "C31": 0.29, "C33": 0.01, "N37": -1.06, "C38": 0.57, "C40": 0.57, "N42": -1.05, "C43": 0.29, "C45": 0.01, "C49": 0.02}, "work_function_eV": {"clean": 4.96, "with_it": 3.78}, "d_band_centre_of_the_bonded_atoms_when_clean_eV": -1.55, "largest_move_of_a_slab_atom_Å": 0.65, "wavenumbers_cm-1": "39i 33 48 56 63 75 78 86 94 102 120 126 130 134 147 166 173 180 185 198 206 213 224 226 235 236 244 255 260 272 278 287 297 310 321 350 364 371 390 393 401 440 445 464 485 499 521 560 565 571 582 661 708 788 798 816 831 847 870 879 895 896 902 906 907 913 922 924 927 933 936 961 970 1024 1051 1079 1086 1095 1103 1107 1112 1117 1130 1146 1148 1162 1180 1228 1238 1271 1278 1284 1290 1300 1308 1311 1329 1337 1338 1343 1344 1356 1358 1362 1375 1388 1412 1419 1423 1424 1425 1426 1427 1428 1431 1438 1439 1442 1444 1446 1448 1451 1477 1505 1559 2811 2905 2912 2915 2919 2920 2925 2931 2937 2938 2942 2956 2958 2972 2982 2986 2989 2994 2999 3001 3002 3004 3005 3007 3009 3012 3013 3019 3025 3055 3057", "structure_Å": "Ni1 0.00 0.00 0.59; C2 -1.67 -4.72 1.91; H3 -1.01 -4.06 2.50; H4 -1.40 -5.75 2.19; C5 -3.15 -4.52 2.31; H6 -3.75 -5.30 1.81; C7 -3.30 -4.68 3.84; H8 -2.74 -3.89 4.36; H9 -4.36 -4.59 4.14; H10 -2.91 -5.65 4.18; N11 -3.81 -3.24 2.00; C12 -3.01 -2.16 1.97; H13 -1.92 -2.25 2.01; C14 -3.53 -0.81 2.05; H15 -4.58 -0.70 2.37; N16 -2.71 0.22 1.88; C17 -3.08 1.57 2.34; H18 -3.01 2.24 1.46; C19 -4.50 1.70 2.89; H20 -4.68 2.76 3.16; H21 -5.26 1.42 2.14; H22 -4.65 1.09 3.80; C23 -2.02 2.03 3.34; H24 -2.05 1.41 4.25; H25 -2.19 3.08 3.62; H26 -1.02 1.94 2.90; C27 1.73 -2.72 2.89; H28 1.43 -3.76 3.08; H29 2.38 -2.40 3.72; H30 2.32 -2.70 1.96; C31 0.49 -1.83 2.76; H32 -0.12 -2.27 1.96; C33 -0.32 -1.76 4.06; H34 -1.18 -1.09 3.95; H35 -0.69 -2.77 4.32; H36 0.29 -1.42 4.91; N37 0.85 -0.47 2.26; C38 1.64 0.17 3.09; H39 1.81 -0.30 4.07; C40 2.30 1.42 3.00; H41 2.53 1.83 3.99; N42 2.73 2.09 1.96; C43 3.31 3.42 2.33; H44 3.59 3.90 1.37; C45 2.24 4.30 2.98; H46 1.35 4.34 2.33; H47 1.93 3.92 3.96; H48 2.61 5.32 3.11; C49 4.60 3.27 3.14; H50 5.29 2.59 2.61; H51 4.42 2.88 4.15; H52 5.09 4.25 3.23; Ni(s) -0.67 -0.42 -1.83; Ni(s) 0.82 1.61 -1.36; Si(s) 1.80 -0.37 -0.66; Si(s) -1.38 1.60 -0.63; Ni(s) 0.47 -2.30 -0.69; Ni(s) -2.61 -0.26 -0.05; Ni(s) -0.99 -4.43 0.08; Ni(s) -4.00 -2.54 0.17; Ni(s) 2.86 1.62 0.13"}}, "run_times": ["a search for a fragment's poses with the learned potential PET-MAD (160 atoms): 1,800 s on 16 vCPUs (AMD EPYC).", "a search for a step's saddles with the learned potential PET-MAD (160 atoms): 3,888 s on 16 vCPUs (Intel Xeon).", "rev-vdW-DF2 search for a saddle and its ends in our DFT code, with the learned potential PET-MAD choosing the steps (160 atoms): 884 s on 16 vCPUs (AMD EPYC).", "rev-vdW-DF2 relaxation of a slab in our DFT code (108 atoms): 70 s on 16 vCPUs (AMD EPYC).", "rev-vdW-DF2 single point on a slab in our DFT code, with a search for lower electronic states, 3 runs (108 to 160 atoms): 65 to 1,531 s each on 16 vCPUs (AMD EPYC, Intel Xeon).", "r²SCAN+rVV10 single point on a slab in our DFT code, with a search for lower electronic states, 2 runs (108 to 160 atoms): 272 to 325 s each on 16 vCPUs (AMD EPYC).", "optB88-vdW single point on a slab in our DFT code, with a search for lower electronic states, 2 runs (108 to 160 atoms): 76 to 83 s each on 16 vCPUs (AMD EPYC).", "RPBE single point on a slab in our DFT code, with a search for lower electronic states, 2 runs (108 to 160 atoms): 53 to 70 s each on 16 vCPUs (AMD EPYC).", "searches for saddles and their ends with a learned potential, and not DFT (160 atoms): 47 s on one shared H100.", "rev-vdW-DF2 force constants of an adsorbate by finite differences in our DFT code, 9 runs (160 atoms): 1,061 to 4,138 s each on 16 vCPUs (AMD EPYC, Intel Xeon)."]}